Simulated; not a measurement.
{"material": "amorphous GeSb₄Te₇", "nominal_atomic_percent": {"Ge": 8.33, "Sb": 33.33, "Te": 58.33}, "how_its_cells_were_made": "A learned potential (a NEP) cooled 6 melts of about 102 atoms (starting temperature 1200 K) at 2.1 to 6.3 K/ps, under 0.3 GPa, and another, PET-MAD, annealed them. VASP, in r²SCAN+rVV10 without spin, then relaxed each glass's atoms and volume at 0 K. The melts were cooled under a load, which was chosen to bring six trial glasses near their measured densities. So fast a quench leaves more disorder than a real glass has, and the composition may really crystallise or unmix.", "remarks": ["Some of these results are doubtful; see the notes after them."], "cell": "Number 2 of 5. One cell's values scatter about the glass's.", "atoms_in_the_cell": {"Ge": 8, "Sb": 34, "Te": 59}, "structure": {"method": "A learned potential's quench, last relaxed in r²SCAN+rVV10 by our DFT code.", "cubic_cell_side_angstrom": 15.223, "positions_angstrom": {"Ge": [[9.74, 3.78, 10.06], [12.33, 14.35, 3.11], [2.85, 6.65, 12.1], [2.31, 7.6, 5.34], [10.45, 7.15, 9.6], [1.89, 10.64, 2.61], [3.37, 3.7, 5.36], [10.99, 9.66, 9.09]], "Sb": [[12.76, 14.61, 13.12], [14.86, 7.45, 8.31], [9.37, 12.14, 12.62], [9.38, 8.78, 14.3], [5.6, 12.33, 12.4], [3.63, 13.0, 10.28], [5.66, 9.57, 10.15], [5.19, 6.9, 8.9], [14.88, 13.78, 10.31], [14.27, 8.03, 1.53], [5.37, 11.39, 6.31], [8.39, 8.63, 6.32], [6.11, 7.59, 14.19], [0.52, 1.23, 2.53], [7.65, 1.89, 1.55], [14.08, 14.93, 6.53], [5.97, 9.41, 1.35], [1.6, 13.58, 14.03], [7.2, 3.09, 5.66], [10.73, 12.29, 5.87], [4.78, 13.27, 2.83], [0.79, 6.1, 13.77], [13.68, 4.46, 1.84], [11.37, 1.15, 1.59], [5.41, 4.54, 3.79], [5.08, 0.23, 4.81], [13.02, 8.41, 12.53], [12.06, 4.47, 13.11], [4.75, 3.47, 14.08], [5.36, 14.96, 13.69], [11.47, 7.91, 2.38], [2.6, 1.36, 8.34], [11.17, 3.08, 6.62], [7.69, 0.76, 12.27]], "Te": [[3.45, 10.54, 8.77], [6.17, 1.91, 10.23], [13.19, 0.97, 9.0], [2.11, 6.58, 9.54], [9.98, 6.24, 12.08], [4.3, 5.93, 0.27], [11.03, 12.08, 3.03], [11.15, 2.25, 11.74], [7.86, 5.64, 1.16], [8.12, 10.95, 0.39], [13.69, 9.58, 9.83], [11.22, 9.11, 6.37], [4.0, 8.97, 12.68], [7.89, 0.61, 4.34], [1.32, 13.8, 8.04], [1.41, 11.75, 11.61], [13.51, 2.0, 15.19], [13.05, 2.68, 3.86], [13.37, 6.64, 4.01], [4.72, 4.91, 11.56], [7.01, 11.73, 3.96], [3.46, 1.12, 11.15], [9.51, 4.46, 4.77], [2.05, 1.4, 5.02], [4.9, 2.34, 2.08], [2.75, 8.18, 2.82], [1.59, 3.25, 14.41], [7.69, 3.3, 14.03], [4.26, 3.81, 7.78], [11.73, 12.56, 11.09], [9.14, 1.8, 8.16], [10.53, 14.56, 9.3], [8.7, 9.55, 11.64], [10.41, 14.51, 14.71], [7.6, 7.74, 3.01], [0.15, 9.1, 13.78], [13.35, 12.22, 6.95], [11.88, 5.04, 8.75], [2.63, 15.16, 1.16], [7.08, 14.43, 0.73], [11.3, 15.21, 5.42], [2.74, 12.16, 4.62], [7.65, 13.36, 10.63], [14.49, 10.57, 2.64], [0.24, 2.79, 8.72], [8.2, 6.48, 8.22], [4.85, 7.74, 6.18], [0.63, 9.29, 6.42], [14.35, 5.42, 11.56], [10.73, 5.56, 0.92], [0.6, 0.57, 12.06], [7.75, 10.76, 8.06], [14.19, 12.95, 14.87], [1.23, 5.22, 5.32], [1.41, 4.23, 1.81], [5.46, 14.07, 7.29], [2.92, 11.17, 0.3], [14.87, 13.9, 3.57], [11.71, 10.35, 14.32]]}}, "density": {"method": "The volume that VASP's r²SCAN+rVV10 gave after the learned potential's quench.", "known_error": "It was about 4% under the measured density in 32 chalcogenide glasses and films.", "g_per_cm3": 5.77}, "thermal_conductivity": {"method": "Calculated by the harmonic theory of Allen and Feldman, in r²SCAN+rVV10 without spin, by our plane-wave PAW DFT code. That relaxed the cell's atoms again at its volume, to 0.003 eV/Å, and found its force constants by perturbation theory, at 300 eV and Γ. They were interpolated to 4×4×4 wavevectors. The long-ranged forces of the Born charges are left out in this cell, where the filled and empty levels at that k-point, which may be a defect's, lie within 0.5 eV, and the levels there are smeared by 0.05 eV. A mode's diffusivity sums its couplings to the others by the heat flux, and we gave that sum's delta function a Gaussian's standard deviation of 0.27 meV, which is four spacings of the lower half of the modes. The modes have Bose–Einstein statistics, and the structure is frozen at every temperature. Anharmonicity, the long free paths of sound waves, any electrons' heat and a film's interfaces are left out.", "known_error": "It usually reads low, and it failed its check on changes. For about 35 chalcogenide glasses and films at room temperature, it gave a median of about 0.75 of the measured value, and 0.6 to 1.15 for eight in ten. Most bulk selenides read about 0.7, as did Ge₂Sb₂Te₅, the best-measured film, while one laboratory's films and two Te-rich glasses mostly read high. It followed the changes among bulk Ge–Ga–Se glasses, but among like tellurides it did worse than assuming none. Other temperatures are unchecked, and many such glasses soften or crystallise below 600 K.", "at_300_k_w_per_m_k": 0.147, "along_x_y_and_z_at_300_k_w_per_m_k": [0.143, 0.139, 0.158], "by_temperature_w_per_m_k": {"100 K": 0.138, "150 K": 0.143, "200 K": 0.145, "250 K": 0.146, "300 K": 0.147, "400 K": 0.147, "500 K": 0.147, "600 K": 0.148}}, "notes_on_the_results": {"remarks": ["5 of the 6 melts showed Bragg peaks at first, and ended amorphous only when cooled again, faster.", "1 of the 6 melts ended with crystallites or stacked layers, and is left out."]}, "run_times": ["r²SCAN+rVV10 relaxation, perturbation theory and Allen–Feldman sums in our DFT code (101 atoms): 2,831 s on 16 vCPUs (AMD EPYC)."]}